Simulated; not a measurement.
{"step": "MoO2(acac)2* + H* → MoO2(acac)* + Hacac*", "covered_by": "H*, 13 in the cell, or 7.8 a nm²", "abbreviations": {"Hacac": "acetylacetone (enol), C5H8O2", "acac": "acetylacetonate, C5H7O2"}, "face": "Mo(321)", "about": "Part of a network of reactions for the thermal atomic layer deposition of Mo on itself. The slab was cut from the crystal at rev-vdW-DF2's lattice (a = 3.149 Å), and is 8.2 Å thick, with its lowest 45% of atoms held. It has narrow (110) terraces, between close-packed steps. In rev-vdW-DF2's tests of this slab with Cl, CO and an adatom, a finer k-mesh than the energies' moved an energy of adsorption by up to 0.02 eV (0.9%), a wider cell (where the site was the same) by 0.010 eV (0.5%), and more held layers by 0.007 eV (0.4%), where the percentages are of those energies' mean size.", "method": "Plane-wave PAW DFT in our DFT code. rev-vdW-DF2 made the structures and vibrations, from starts that learned potentials proposed, and r²SCAN+rVV10, optB88-vdW and RPBE are single points on those structures. optB88-vdW is close kin to rev-vdW-DF2, so their agreement shows little. RPBE has no dispersion, so it binds large fragments too weakly, to the slab and to each other. A star marks what is adsorbed. Energies are electronic, with no zero-point energy unless they say so. PET-MAD ran with D3 dispersion. The slab is Mo99, with its lowest 45 atoms held, in a cell of 1.67 nm² by 27.5 Å, with a dipole correction. Its k-mesh is 2×2 shifted for structures and 2×2 shifted for energies, which are extrapolated from a Gaussian smearing of 0.2 eV. Each energy had a search for lower electronic states. rev-vdW-DF2's also tested for a magnet, and the other methods have spin only where it found one. In a bond or a structure the slab's atoms are marked (s) and the layer's (l), and z is from the slab's highest atom under the layer alone. Atoms count as bonded within 1.22 times the sum of their covalent radii plus 0.1 Å, and hollows of different stacking aren't told apart. Wavenumbers are with the slab held still, so by the reduced mass the stretch of a bond to one of its atoms is too low, by up to about half where that atom is much the lighter. The layer is held still too, so the stretch of a heavy atom's bond to one of its light atoms can be several times too low. The layer's copies are spectators, and whatever the equation names is added to them. Every structure has that same count, which stay whole on the slab but are arranged anew, and its energy is taken against the layer alone, as its own search arranged it, which needn't be the lowest way. What is added can squeeze the spectators into the rest of a small cell, which can cost more than on a wide face at this coverage. Only a metal atom that is added, bare or in a complex, may bond to spectators, and not if one of its ligands is their like. Any other bond to one counts as another species, and so as another step. Whether such a layer would form, or last at a process's temperature, isn't tested here. Each reactant and product is at its lowest found, in a cell of its own with the whole layer. But MoO2(acac)2* was sought by landing the free molecule, so a lower form may lie behind a barrier. A path may pass through such a form, and the values still count from the given one.", "the_layer_alone_in_rev-vdW-DF2": {"copies_by_their_bonds": {"H to 2 Mo": 9, "H to 3 Mo": 4}}, "search": "The learned potential PET-MAD began 64 scans, and refined the lowest. Another search began from a low pose of MoO2(acac)2* that DFT had relaxed. DFT tried only the lowest few paths, and a lower one may exist. Moves between sites, of the spectators too, are taken to be faster than the step.", "known_errors": ["Against 15 barriers of small molecules on Ru, Rh, Ir and NiAl, derived from measurements (three are those of functionals that match molecular beams, one of them RPBE), the mean absolute error was 0.41 eV (46% of the mean size) in rev-vdW-DF2, 0.50 (55%) in r²SCAN+rVV10, 0.35 (39%) in optB88-vdW and 0.16 (18%) in RPBE. On average rev-vdW-DF2 put the 7 from the gas 0.56 eV (77%) too low, the 5 splittings on the surface 0.29 eV (31%) too low and the 3 recombinations 0.28 eV (22%) too high. In rev-vdW-DF2, 29 differences between them of over 0.2 eV (0.87 on average) were 58% off, and 86% had the right sign. So rev-vdW-DF2 missed our pass mark (0.2 eV and 25%, with differences under 50% off and 85% right in sign). RPBE met it. Trends between faces are barely tested. No measured case had a halogen, a precursor or a large ligand, or was on Mo or a silicide.", "In all 26 whole reactions that were checked against tabulated enthalpies (of metal halides, carbonyls and RuO₄), all four methods put the way from the gaseous precursor to the film too far uphill, by a mean 1.6 to 1.9 eV a molecule (47% to 57% of the mean size). Their spread doesn't show this error, and how it's shared among the steps is unknown.", "That check is of clean faces. Among spectators only two values were checked, water's binding among O on Ru and CO's barrier to burning among O on Rh (with 0.44 of a layer, against the measured 0.5), and the mean absolute error was 0.18 eV (20% of the mean size) in rev-vdW-DF2, 0.33 (37%) in r²SCAN+rVV10, 0.18 (21%) in optB88-vdW and 0.27 (30%) in RPBE. These are too few for a pass.", "A lower arrangement may exist. A fragment that is no step's reactant has seldom had such a start.", "Of 161 random states and tops on covered faces, a search twice as long from another seed found one lower by over 0.1 eV for 29 (18%), by 1.12 eV at most, and only a higher one for 25. It found one for 1 of the 2 that had none.", "In 14 random cases with no spin in the narrower cells, VASP's r²SCAN+rVV10 gave the saddles' heights over their two ends within 0.008 eV of this program's on average (1.0% of their mean size), and 0.04 eV at worst."], "outcome": "The top is a saddle that was converged on DFT's forces, with a negative curvature along its mode. DFT relaxations from its two sides gave the structures before and after it. Those could stop at 0.05 eV/Å, so either may be a shelf and no true minimum. It's the highest point of a path of several stages, not all of which DFT followed. The reactants are still whole on both sides of this saddle, so it only changes how they're bound. ", "top_above_the_reactants_eV": {"covered": {"rev-vdW-DF2": 1.71, "r²SCAN+rVV10": 1.84, "optB88-vdW": 1.47, "RPBE": 1.14, "range": "0.70 eV, 45% of their mean size (0.37 eV without RPBE)"}}, "rates": {"about": "By transition-state theory, at kT/h over the highest in free energy of the top and the two sides, with no tunnelling, diffusion or count of equivalent paths. Where two fragments meet, a constant is per site, and is to be multiplied by both coverages. The adsorbate's atoms vibrate harmonically on a rigid slab, with imaginary modes and those under 50 cm⁻¹ raised to that, which understates the entropy of what is loosely bound. They leave out the layer's own vibrations and the entropy of its arrangements. The products apart have no energy here, so no rise to them is counted.", "°C": [200, 300, 400], "forward": {"rev-vdW-DF2_zero_point_change_to_the_top_eV": 0.06, "rev-vdW-DF2_prefactor_over_the_top_at_300_°C_per_s": "2.9e+13", "log10_rate_constant_per_s": {"rev-vdW-DF2": [-5.4, -2.1, 0.2], "r²SCAN+rVV10": [-6.8, -3.2, -0.7], "optB88-vdW": [-2.8, 0.0, 2.0], "RPBE": [0.6, 2.9, 4.5], "range": [7.4, 6.1, 5.2], "range_without_RPBE": [4.0, 3.2, 2.7]}}}, "in_rev-vdW-DF2": {"apart": {"MoO2(acac)2*": "Mo to 6 Mo; O to 2 Mo (×3); C to 1 Mo; C to 3 Mo; H to 1 Mo; C to 2 Mo; O to 3 Mo", "H*": "H to 2 Mo"}, "along_the_path": {"before": {"eV_against_the_top_on_the_structures_mesh": -0.12, "parting_Mo1–O21_Å": 2.04, "forming_O21–H32_Å": 2.28, "bonded": "Mo to 5 Mo; O to 2 Mo (×2); O to 1 Mo (×3); C to 1 Mo (×2); H to 3 Mo"}, "top": {"eV_against_the_top_on_the_structures_mesh": 0.0, "parting_Mo1–O21_Å": 2.0, "forming_O21–H32_Å": 2.25, "bonded": "Mo to 5 Mo; O to 2 Mo (×2); O to 1 Mo (×3); C to 1 Mo; H to 3 Mo"}, "after": {"eV_against_the_top_on_the_structures_mesh": -1.02, "parting_Mo1–O21_Å": 1.98, "forming_O21–H32_Å": 2.52, "bonded": "Mo to 6 Mo; O to 2 Mo (×3); C to 1 Mo; O to 1 Mo; H to 3 Mo"}}, "at_the_top": {"bonds_to_the_slab_Å": {"Mo1–Mo(s)": [2.8, 2.9, 2.98, 2.99, 3.07], "O15–Mo(s)": [2.15, 2.25], "O21–Mo(s)": [2.23], "C24–Mo(s)": [2.24], "O29–Mo(s)": [2.03], "O30–Mo(s)": [1.98, 2.06], "O31–Mo(s)": [1.98], "H32–Mo(s)": [1.88, 1.9, 1.97]}, "own_bonds_Å": {"C2–C6": 1.51, "Mo1–O7": 2.15, "C6–O7": 1.27, "C6–C8": 1.43, "C8–C10": 1.39, "C10–C11": 1.5, "C10–O15": 1.32, "C16–C20": 1.5, "Mo1–O21": 2.0, "C20–O21": 1.38, "C20–C22": 1.37, "C22–C24": 1.46, "C24–C25": 1.53, "C24–O29": 1.41, "Mo1–O30": 1.97, "Mo1–O31": 1.85}, "bader_charge_e": -2.74, "bader_charges_e": {"Mo1": 1.62, "C2": 0.01, "C6": 0.84, "O7": -1.13, "C8": -0.03, "C10": 0.66, "C11": 0.0, "O15": -1.16, "C16": 0.04, "C20": 0.45, "O21": -1.12, "C22": -0.02, "C24": 0.28, "C25": -0.01, "O29": -1.05, "O30": -1.03, "O31": -0.94}, "work_function_eV": {"the_layer_alone": 5.14, "with_it": 3.96}, "wavenumbers_cm-1": "144i 35 56 71 74 85 89 102 119 126 136 140 145 166 169 178 198 200 211 230 236 245 263 288 318 323 366 372 407 441 447 462 491 508 513 525 543 557 573 620 623 635 644 800 801 842 849 870 875 930 938 973 996 998 998 1003 1012 1018 1023 1132 1190 1191 1205 1217 1284 1338 1341 1345 1351 1355 1358 1386 1392 1408 1414 1416 1426 1432 1433 1470 1542 1545 2842 2905 2909 2911 2944 2956 2965 3006 3020 3026 3047 3052 3061 3094", "to_the_nearest_spectators_Å": ["H17–H(l) 2.19", "H27–H(l) 2.26", "H12–H(l) 2.27"]}}, "notes": ["Some of the clean face's values are from a cell of another width.", "The clean face's top is no saddle.", "The two faces' tops are bound in unlike ways, so their difference includes a change of path."], "doubts": ["Some of these results are doubtful; see the notes after them."], "notes_on_the_results": {"doubts": ["In rev-vdW-DF2 1 of 5 starts of MoO2(acac)2* on the clean face didn't stay as they were. The lowest of those became MoO(acac)2* + O*, 1.25 eV above the given state, which may be short-lived."]}, "run_times": ["a search for a fragment's layers with the learned potential PET-MAD (139 atoms): 1,909 s on 16 vCPUs (AMD EPYC).", "anneals by molecular dynamics, and relaxations with a learned potential, and not DFT (112 atoms): 108 s on one shared H100.", "relaxations with a learned potential, and not DFT (112 atoms): 1 s on one shared H100.", "rev-vdW-DF2 relaxation of a slab in our DFT code, 4 runs (112 atoms): 96 to 201 s each on 16 vCPUs (Intel Xeon).", "rev-vdW-DF2 single point on a slab in our DFT code, with a search for lower electronic states, 4 runs (112 to 144 atoms): 76 to 3,629 s each on 16 vCPUs (AMD EPYC, Intel Xeon).", "a search for a fragment's poses with the learned potential PET-MAD (130 atoms): 2,681 s on 16 vCPUs (Intel Xeon).", "a search for a step's saddles with the learned potential PET-MAD, 3 runs (131 to 144 atoms): 5,103 to 7,567 s each on 16 vCPUs (Intel Xeon).", "a search for a fragment's poses among spectators with the learned potential PET-MAD (143 atoms): 3,195 s on 16 vCPUs (Intel Xeon).", "rev-vdW-DF2 search for a saddle and its ends in our DFT code, with the learned potential PET-MAD choosing the steps, 2 runs (144 atoms): 10,399 to 18,149 s each on 16 vCPUs (Intel Xeon).", "r²SCAN+rVV10 single point on a slab in our DFT code, with a search for lower electronic states, 2 runs (112 to 144 atoms): 555 to 790 s each on 16 vCPUs (Intel Xeon).", "optB88-vdW single point on a slab in our DFT code, with a search for lower electronic states, 2 runs (112 to 144 atoms): 76 to 434 s each on 16 vCPUs (AMD EPYC).", "RPBE single point on a slab in our DFT code, with a search for lower electronic states, 2 runs (112 to 144 atoms): 54 to 132 s each on 16 vCPUs (AMD EPYC, Intel Xeon).", "rev-vdW-DF2 relaxation of a held top in our DFT code, with the learned potential PET-MAD choosing the steps (144 atoms): 298 s on 16 vCPUs (Intel Xeon).", "rev-vdW-DF2 force constants of an adsorbate by finite differences in our DFT code, 6 runs (144 atoms): 2,059 to 5,464 s each on 16 vCPUs (Intel Xeon)."]}